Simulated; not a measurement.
{"formula": "YNi4B", "space_group": "P6/mmm", "property": "surface energy and work function", "of": {"face": "(0 0 0 1)", "terminations": ["YNi2, with 3 Ni at 2.01 Å beneath it as cut", "3 Ni, with YB2 at 1.43 Å beneath it as cut"]}, "method": {"name": "r²SCAN on a slab", "program": "dft", "known_error": "In our r²SCAN tests, work functions were 0.2 eV too low on average and up to 0.7 (37 faces of 16 crystals), and five elements' mean surface energies within 21% of measurement; compounds' are untested."}, "notes": ["The slab has no spin, so any moment that Ni would take up at the face is left out.", "The surface stress is rough: in our test on one face of a metal, it went from 0.8 to 1.9 N/m with the mesh and the thickness.", "The cut breaks 28.3 Ni–Ni (2.46 Å), 28.3 Y–Ni (3.19 Å) and 4.7 Y–Y (3.44 Å) bonds per nm², for the two new faces together.", "The slab's two sides differ, so its energy and stress are their means, and any pair of numbers is in the order of the terminations.", "The slab is bare and stoichiometric. A learned potential (PET-OMat) chose its cut and starting positions, from which r²SCAN relaxed it, with its middle held. A reconstruction may have been missed, and no other thickness was tried."], "structure": {"cell": {"a": 4.946, "c": 6.882}, "sites": [["Y", "1a", 0, 0, 0], ["Y", "1b", 0, 0, 0.5], ["Ni", "2c", "1/3", "2/3", 0], ["Ni", "6i", 0.5, 0, 0.2918], ["B", "2d", "1/3", "2/3", 0.5]], "relaxed_in": "r²SCAN", "starting_structure": "a calculated one from the Materials Project", "slab": {"atoms": 24, "thickness_A": 13.8, "surface_cell": {"a": 4.95, "b": 4.95, "gamma": 120.0}}}, "values": {"mean_surface_energy_J_per_m2": 2.04, "work_function_eV": [4.17, 4.87], "mean_tensile_surface_stress_averaged_over_directions_N_per_m": 1.4, "outer_atoms_move_out_from_slab_middle_A": [{"Y": 0.03, "Ni": -0.04}, {"Ni": -0.05}]}, "ground_state": {"method": "r²SCAN", "program": "dft", "energy_above_hull_meV_per_atom": 0, "magnetic_order": "none"}, "run_times": {"this_property": ["The learned potential PET-OMat, first guess at the structure, which DFT may not use (12 atoms): 12 s on 4 vCPUs (AMD EPYC).", "The learned potential PET-OMat, screening and relaxations of candidate slabs, 3 runs (at most 112 atoms): from 63 s (1 face) to 2.9 min (12 faces) on 16 vCPUs (AMD EPYC), summing to 5.1 min.", "r²SCAN relaxation in a fixed cell, 4 runs (cell with vacuum): from 17 s (24 atoms, 64 k-points, 4 steps) to 2.4 min (72 atoms, 20 k-points, 5 steps) on 16 vCPUs (AMD EPYC), summing to 5.2 min.", "r²SCAN single point, 3 runs: from 23 s (12 atoms, 1,210 k-points) to 2.2 min (12 atoms, 1,408 k-points) on 4 vCPUs (AMD EPYC), summing to 3.5 min.", "r²SCAN single point, 5 runs: from 62 s (12 atoms, 2,178 k-points) to 2.5 min (72 atoms, 42 k-points, cell with vacuum) on 16 vCPUs (AMD EPYC), summing to 7.9 min.", "Together these used 5.1 vCPU-hours.", "These runs were for 4 cuts of its faces together."]}}